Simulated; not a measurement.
{"formula": "Fe4Al13", "space_group": "C2/m", "property": "sound speeds, the Debye temperature, and rough estimates of the thermal conductivity", "method": {"name": "Christoffel's equation for sound, starting from the crystal as relaxed in LDA", "program": "dft", "run_in": "LDA", "by_quantity": ["Debye temperature, longitudinal speed of sound, transverse speed of sound: LDA, from the elastic constants"], "in_general": "The elastic constants, from strained cells in the ground state's own method, give the speeds and the Debye temperature. Cahill's model gives the conductivity of a glass, and Slack's formula a rough one for the crystal, with no scattering calculated and the anharmonicity guessed from Poisson's ratio. In our test on 51 measured crystals, with r²SCAN's elastic constants, Slack's was typically off by a factor of 2.6, either way. The ground state's own program gives the stresses. Our own scripts fit the elastic constants to them, and apply the published formulas."}, "caution": "Some of these results are doubtful; see the notes after them.", "structure": {"cell": {"a": 15.17, "b": 7.887, "c": 12.221, "beta": 107.67}, "sites": [["Fe", "4i", 0.0978, 0, 0.5147], ["Fe", "4i", 0.0986, 0, 0.8764], ["Fe", "4i", 0.4093, 0, 0.5122], ["Fe", "4i", 0.4147, 0, 0.1169], ["Fe", "8j", 0.1802, 0.2934, 0.2222], ["Al", "2a", 0, 0, 0], ["Al", "4h", 0, 0.2499, 0.5], ["Al", "4i", 0.0217, 0, 0.6698], ["Al", "4i", 0.1768, 0, 0.2191], ["Al", "4i", 0.1958, 0, 0.7276], ["Al", "4i", 0.259, 0, 0.5386], ["Al", "4i", 0.263, 0, 0.9642], ["Al", "4i", 0.412, 0, 0.7116], ["Al", "4i", 0.4262, 0, 0.9197], ["Al", "4i", 0.4355, 0, 0.3272], ["Al", "8j", 0.0076, 0.2335, 0.1698], ["Al", "8j", 0.1319, 0.2117, 0.3904], ["Al", "8j", 0.137, 0.2183, 0.0221], ["Al", "8j", 0.178, 0.2808, 0.8344], ["Al", "8j", 0.1853, 0.2826, 0.6107]], "relaxed_in": "LDA", "starting_structure": "a calculated one from the Materials Project"}, "values": {"longitudinal_sound_speed_of_a_polycrystal_in_km/s": 7.79, "shear_sound_speed_of_a_polycrystal_in_km/s": 4.53, "Debye_mean_of_the_sound_speeds_in_km/s": 5.01, "highest_sound_speed_in_any_direction_in_km/s": 8.21, "lowest_sound_speed_in_any_direction_in_km/s": 4.15, "acoustic_impedance_of_a_polycrystal_in_MRayl": 32.0, "Debye_temperature_from_the_elastic_constants_in_K": 624, "least_lattice_thermal_conductivity_at_300_K_by_Cahill's_model_in_W/(m_K)": 1.28, "lattice_thermal_conductivity_at_300_K_by_Slack's_formula_in_W/(m_K)": null}, "notes_on_the_results": {"notes": ["Sound, from the elastic constants by the DFT code's LDA: in a polycrystal 7.79 km/s lengthwise and 4.53 in shear, from a bulk modulus of 137 GPa, a shear modulus of 84.1 GPa and a density of 4.11 g/cm³. Its acoustic impedance is 32.0 MRayl.", "The three waves' speeds in km/s are 8.01, 4.53 and 4.50 along a; 7.76, 4.53 and 4.15 along b; 8.20, 4.51 and 4.19 along c. Over all directions they range from 4.15 to 8.21.", "Debye temperature: 624 K, from a mean speed of 5.01 km/s, which is over the single crystal's directions and weights the slowest waves most.", "Cahill's model gives 1.28 W/(m K) at 300 K for the conductivity that its lattice would have as a glass, which is roughly the least that it could have.", "In LDA it is a metal, whose electrons carry and scatter heat, so Slack's estimate is left out.", "A strain moves atoms by up to 0.08 Å, so a constant may depend on the strain's size."]}, "run_times": {"this_calculation": ["LDA relaxation in a fixed cell for the elastic constants, 9 runs (51 atoms, 245 k-points): from 2.7 min (4 steps) to 9.3 min (7 steps) on 16 vCPUs, summing to 55 min.", "LDA single point for the elastic constants (51 atoms, 245 k-points): 49 s on 16 vCPUs (AMD EPYC).", "Together these used 15 vCPU-hours."]}}